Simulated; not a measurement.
{"formula": "LaIrO4", "space_group": "P2_1/c", "property": "band gap", "method": {"name": "HSE06, without phonons or spin–orbit coupling", "program": "dft", "known_error": "In our tests HSE06 left no gap in two magnets that are measured to have one of about 1 eV or more."}, "notes": ["The calculation keeps the crystal's symmetry, so it could miss a gap that needs orbitals or charges to order, or atoms to pair.", "Spin–orbit coupling, which is left out, can open a gap in a partly filled 4d or 5d shell.", "An atomic sphere holds only a third to three quarters of a 4d or 5d ion's spin.", "The remaining notes are on the crystal's structure and ground state.", "Without a U, r²SCAN can turn an insulating oxide or halide with moments into a metal.", "The magnetic orders were compared without spin–orbit coupling, which is strong on Ir, and can change which is lowest.", "r²SCAN can give a metal moments that are too large, or that the real one lacks, and can choose the wrong order."], "caution": "The crystal's structure or ground state is in some doubt; see the notes after the results.", "values": {"band_gap_eV": 0.0, "sizes_of_the_largest_moments_within_atomic_spheres_μB": {"Ir": 0.85, "O": 0.32}}, "structure": {"cell": {"a": 7.6, "b": 5.599, "c": 7.652, "beta": 101.92}, "sites": [["La", "4e", 0.1662, 0.226, 0.4069], ["Ir", "4e", 0.335, 0.7299, 0.2046], ["O", "4e", 0.117, 0.5264, 0.1749], ["O", "4e", 0.1762, 0.5054, 0.6347], ["O", "4e", 0.3331, 0.6555, 0.9524], ["O", "4e", 0.4511, 0.0751, 0.7875]], "relaxed_in": "r²SCAN", "starting_structure": "a calculated one from the Alexandria database"}, "ground_state": {"method": "r²SCAN", "program": "dft", "energy_above_hull_meV_per_atom": 37, "band_gap_eV": 0.0, "band_gap_with_spin_orbit_eV": 0.0, "magnetic_order": "antiferromagnetic", "kind_of_order_is_decided_in_this_method": false}, "notes_on_the_results": {"notes": ["The remaining notes are on the crystal's structure and ground state.", "The magnetic order is undecided, since the lowest states are too close to rank with confidence.", "Spin–orbit coupling takes the ground state's density of states at the Fermi level from 0.25 to 0.34 per eV per atom.", "By the formula's charges, its Ir has four 5d electrons, and in an octahedron spin–orbit coupling usually leaves such an ion with no moment (J = 0). So the real crystal may well have no moments on Ir, and no order of them. In our tests K₂OsBr₆ and Ba₂YIrO₆ kept their moments even with the coupling, though both are really non-magnetic (Warzanowski et al., doi:10.1103/PhysRevB.108.125120, 2023; and Hammerath et al., arXiv:1707.06027, 2017)."]}, "run_times": {"this_property": ["HSE06 single point with band energies, 2 runs (48 atoms, 18 k-points, bands at 4 k-points, spin-polarised): 22 min each on 32 vCPUs (AMD EPYC).", "PBEsol+U single point, 5 runs (48 atoms, 6 k-points, spin-polarised): 17 to 27 s each on 4 vCPUs (AMD EPYC), summing to 1.9 min.", "PBEsol+U search for the lowest filling of the orbitals (48 atoms, 6 k-points, spin-polarised, light settings): 2.7 min on 16 vCPUs (AMD EPYC).", "Together these used 24 vCPU-hours."]}}